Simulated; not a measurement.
{"formula": "CdZnO2", "space_group": "P-4m2", "property": "Seebeck coefficient against doping and temperature", "of": {"carriers": "electrons"}, "method": {"name": "Boltzmann equation at a constant relaxation time, on r²SCAN's bands with spin–orbit coupling", "program": "The DFT code and BoltzTraP2 26.3.1", "known_error": "In our tests on 18 doped crystals with gaps under 1 eV in r²SCAN, it missed 76 measured coefficients by 24 μV/K in the median, and nine in ten by under 100."}, "notes": ["BoltzTraP2 interpolated the bands from 179 k-points that symmetry leaves distinct, and misses further points near the edges by about 1 meV.", "The undoped values hang on the gap, and the coefficient above all on the assumption that electrons and holes have the same relaxation time. At 300 K they hold only for a perfect crystal, since a real one's defects can outnumber so few carriers.", "Each mass is that of one parabolic band with as many electrons and the same conductivity or Seebeck coefficient. Those are of the electrons alone, and count the undoped crystal's own among them.", "The values without an axis are for grains of all orientations side by side.", "While one sign of carrier conducts, the coefficient depends on how the relaxation time changes with energy, and not on its length. The second set of values has scattering in proportion to the density of states, which in doped crystals missed measurements by more, nearly always falling short, and sometimes had the wrong sign.", "The highest power factor is sought among the dopings of 10¹⁷ to 10²¹ per cm³ that give the coefficient the carriers' own sign, and leave the Fermi level within 0.5 eV of the gap.", "Doping only moves the Fermi level in the static crystal's bands, which is crude at 10²¹ per cm³. Phonon drag and polarons are left out, and whether the crystal can be so doped or so heated isn't calculated.", "The remaining notes are on the crystal's structure and ground state.", "The gap of an oxide of Zn, Cd, In or tetravalent Sn in r²SCAN is often half the real one."], "caution": "Some of these results are doubtful; see the notes after them.", "structure": {"cell": {"a": 3.363, "c": 4.9}, "sites": [["Cd", "1a", 0, 0, 0], ["Zn", "1c", 0.5, 0.5, 0.5], ["O", "2g", 0, 0.5, 0.2851]], "relaxed_in": "r²SCAN", "starting_structure": "a calculated one from the Alexandria database"}, "values": {"net_doping_per_cm3": [1e+18, 1e+19, 1e+20, 1e+21], "seebeck_coefficient_microvolt_per_K": {"300 K": [-204, -73, -26, null], "600 K": [-246, -137, -51, null], "900 K": [-163, -163, -76, null]}, "seebeck_coefficient_with_scattering_by_density_of_states_microvolt_per_K": {"300 K": [-145, -29, -4, null], "600 K": [-200, -71, -10, null], "900 K": [-147, -101, -19, null]}, "seebeck_coefficient_by_axis_microvolt_per_K": {"a": {"300 K": [-203, -72, -25, null], "600 K": [-246, -135, -50, null], "900 K": [-165, -162, -75, null]}, "c": {"300 K": [-207, -75, -27, null], "600 K": [-246, -140, -53, null], "900 K": [-158, -165, -79, null]}}, "conductivity_over_relaxation_time_1e18_per_ohm_m_s": {"300 K": [0.24, 1.9, 11, null], "600 K": [0.3, 1.8, 11, null], "900 K": [1.1, 1.9, 11, null]}, "conductivity_over_relaxation_time_by_axis_1e18_per_ohm_m_s": {"a": {"300 K": [0.26, 2.0, 11, null], "600 K": [0.32, 1.8, 11, null], "900 K": [1.1, 2.0, 11, null]}, "c": {"300 K": [0.21, 1.7, 11, null], "600 K": [0.27, 1.6, 11, null], "900 K": [0.99, 1.8, 10, null]}}, "undoped_seebeck_coefficient_microvolt_per_K": {"300 K": -497, "600 K": -237, "900 K": -158}, "undoped_seebeck_coefficient_with_scattering_by_density_of_states_microvolt_per_K": {"300 K": -547, "600 K": -244, "900 K": -153}, "undoped_seebeck_coefficient_by_axis_microvolt_per_K": {"a": {"300 K": -498, "600 K": -241, "900 K": -161}, "c": {"300 K": -494, "600 K": -230, "900 K": -152}}, "undoped_conductivity_over_relaxation_time_1e18_per_ohm_m_s": {"300 K": 0.0021, "600 K": 0.19, "900 K": 1.0}, "undoped_conductivity_over_relaxation_time_by_axis_1e18_per_ohm_m_s": {"a": {"300 K": 0.0022, "600 K": 0.2, "900 K": 1.0}, "c": {"300 K": 0.0018, "600 K": 0.17, "900 K": 0.93}}, "undoped_carriers_of_each_sign_per_cm3": {"300 K": 7500000000000000.0, "600 K": 8.5e+17, "900 K": 5.5e+18}, "fermi_level_above_the_conduction_band_bottom_eV": {"300 K": [0.02, 0.14, 0.45, null], "600 K": [-0.02, 0.12, 0.45, null], "900 K": [0.02, 0.1, 0.43, null]}, "conductivity_mass_in_electron_masses": {"300 K": [0.12, 0.15, 0.25, null], "600 K": [0.14, 0.16, 0.26, null], "900 K": [0.17, 0.18, 0.26, null]}, "seebeck_mass_in_electron_masses": {"300 K": [0.1, 0.12, 0.18, null], "600 K": [0.11, 0.12, 0.19, null], "900 K": [0.13, 0.14, 0.19, null]}, "highest_power_factor_over_relaxation_time_1e10_W_per_m_K2_s": {"300 K": 1.1, "600 K": 3.3, "900 K": 6.4}, "doping_at_that_power_factor_per_cm3": {"300 K": 3e+18, "600 K": 1e+19, "900 K": 5e+19}, "seebeck_coefficient_at_that_power_factor_microvolt_per_K": {"300 K": -132, "600 K": -122, "900 K": -102}, "gap_of_these_bands_eV": 0.35}, "ground_state": {"method": "r²SCAN", "program": "dft", "energy_above_hull_meV_per_atom": 74, "magnetic_order": "none"}, "notes_on_the_results": {"notes": ["The undoped crystal's own electrons and holes change the coefficient by 10 μV/K or more up to 10¹⁸ per cm³ at 600 K and up to 10¹⁹ at 900 K, and the second set's often at heavier doping and lower temperature too. Those values hang on the gap, and on giving electrons and holes the same relaxation time. r²SCAN usually makes a gap too narrow. HSE06 gives these bands a gap of 1.44 eV.", "The bands have a gap of 0.35 eV, against a gap of 0.37 eV without spin–orbit coupling.", "Within 0.3 eV of their bottom, the conduction bands have minima at Γ (one valley).", "A null Seebeck coefficient at one doping is where the Fermi level would lie over 0.5 eV beyond the gap, which wasn't calculated.", "The remaining notes are on the crystal's structure and ground state.", "Another structure of this formula, one from Alexandria in space group Pna2_1, lies 33 meV per atom below the crystal."]}, "run_times": {"this_property": ["r²SCAN+SOC single point with band energies, 4 runs (4 atoms, 288 k-points): from 11 s (bands at 21 k-points) to 17 s (bands at 95 k-points) on 4 vCPUs (AMD EPYC), summing to 54 s.", "BoltzTraP2, band interpolation and Boltzmann transport (4 atoms, 10 bands, 179 irreducible k-points): 19 s on 4 vCPUs (AMD EPYC).", "BoltzTraP2, band interpolation and search for valleys (4 atoms, 10 bands, 179 irreducible k-points): 18 s on 4 vCPUs (AMD EPYC).", "Together these used 6.1 vCPU-minutes."]}}